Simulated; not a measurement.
{"material": "amorphous SiO₂/largely crystalline HfO₂ with an oxide layer of 75% Mg and 25% Ge", "family": "dipole layers between amorphous silica and largely crystalline hafnia", "design": {"dopant": "Ge", "codopant": "Mg", "share": 75}, "added_cations_1e14_per_cm2": {"Ge": 1.81, "Mg": 5.44}, "method": "Learned potentials made this structure. NEP89 quenched the two films, and PET-MAD relaxed them, and then, with every mass set to 25 u, melted the middle of the stack at 5000 K, held it at 3200 K for 4.5 ps, cooled it to 1400 K in 9 ps and then to 100 K, and relaxed it. r²SCAN at 500 eV (PAW, Γ point, dipole correction) then relaxed it for up to 12 steps, towards 0.12 eV/Å. Atoms tagged 0 stayed where the potentials put them, and those tagged 2 moved as one body. The undoped stacks' and crystalline oxides' values were calculated beforehand in the DFT code, with the same PAW files. A threshold shift is the vacuum step of a blank, which is the same stack with a layer of HfO₂, less this stack's.", "check_against_measurements": "This method missed its check: for six elements, differences between mean shifts were 0.32 V off, where 0.25 was allowed and predicting no change gives 0.44. That supports a large change's direction, and not its size. The other quantities are unchecked. No measured shift was compared for Ge.", "limits": "There is no silicon channel, gate metal or fixed charge, and the layer was put at the interface by hand. The potentials have no explicit long-range electrostatics. PET-MAD's energies favour large dipoles more than r²SCAN's do, so it probably exaggerates differences between layers. The slab's free faces can set its gap. The melt's height is fixed by an assumed volume for each oxide, which the added thickness mostly repeats.", "note": "This is one small glass. Its step scatters from glass to glass by 0.6 to 1.2 V, depending on the layer, so only the mean of many is a prediction. A state's shares are as the DFT code divides it among the atoms, and another division would give other shares.", "zero_of_the_shifts": "The blank only adds HfO₂ to HfO₂, which should shift nothing, yet its vacuum step lies 0.26 ± 0.05 V from that of the stack with no layer, for an unknown cause. So the zero of these shifts is unsure by about that much, and those from the blank were mostly more negative than the measured ones.", "threshold_shift_of_all_cells_V": {"mean": -0.305, "standard_error": 0.086, "cells": 127, "mean_from_the_stack_with_no_layer": -0.042}, "r2SCAN": {"vacuum_step_hafnia_less_silica_eV": -1.211, "slab_gap_eV": 4.175, "highest_filled_state_shares": {"O": 0.94, "Si": 0.04, "Hf": 0.0, "Mg": 0.01, "Ge": 0.0}, "lowest_empty_state_shares": {"O": 0.46, "Si": 0.0, "Hf": 0.46, "Mg": 0.02, "Ge": 0.05}, "threshold_shift_V": -0.14, "largest_force_left_eV_per_angstrom": 0.104, "dopants": {"Ge": {"effective_coordination_number": 3.86, "oxygen_bond_angstrom": 1.763, "share_of_its_oxygens_on_Si": 0.25, "share_of_its_oxygens_on_Hf": 0.75}, "Mg": {"effective_coordination_number": 4.14, "oxygen_bond_angstrom": 2.031, "share_of_its_oxygens_on_Si": 0.3, "share_of_its_oxygens_on_Hf": 0.74}}, "Si_O_Si_bridges": 43, "oxygens_on_one_Si": 10, "O_O_bonds": 0}, "structure_from_the_learned_potentials": {"cell_angstrom": [10.5, 10.5, 28.0], "elements": "O O O O Si O O Si O Si O Si O O O O O Si Si O O Si Si Si O Si O O O Si O O O Si Si O O O Si O Si O O Si O Si O O Si O O O O O Si O O O O O O Si O Si Si O O O Si O O Si O O Hf O O O O O Hf O Hf Hf O O O Hf Hf O Hf Hf O O Hf Hf O O O O O O O O O Hf O O Hf Hf O O O O O O O Hf O O O Hf Hf Hf O Hf Hf O O O Hf O O O Hf O O O Hf O Hf O Hf O O Mg Mg O O Mg O Mg Ge O O Mg O O Mg O Ge O", "tags": "111010101100111010101010011111110101000001110000000000011001110011110001112212122212112122222111111122121221212212112121112111222212211221112122111111111111111111", "positions_angstrom": [[3.052, 5.731, 11.6], [7.723, 8.113, 9.835], [9.515, 2.194, 12.416], [5.884, 2.443, 5.567], [0.06, 10.434, 10.624], [0.564, 1.267, 5.482], [7.016, 2.591, 11.988], [8.22, 1.629, 8.367], [9.091, 6.05, 9.235], [4.679, 6.002, 11.575], [4.979, 0.571, 7.332], [3.121, 4.092, 7.749], [8.933, 10.178, 10.874], [0.512, 9.184, 9.712], [0.474, 2.418, 14.894], [8.508, 2.124, 5.327], [0.667, 10.132, 12.118], [9.2, 8.319, 5.944], [1.674, 8.341, 9.043], [8.0, 7.351, 5.338], [5.496, 0.962, 9.83], [5.835, 0.018, 8.585], [9.065, 7.077, 13.089], [1.862, 1.843, 8.844], [3.276, 1.653, 5.698], [4.47, 7.92, 9.059], [8.459, 2.105, 9.873], [3.222, 4.803, 9.217], [0.721, 4.719, 10.469], [2.137, 5.486, 10.27], [8.713, 4.349, 11.13], [1.622, 6.844, 9.614], [7.012, 6.582, 7.615], [9.74, 5.455, 10.596], [3.934, 6.487, 6.236], [3.179, 8.834, 9.46], [9.583, 1.3, 7.564], [5.411, 6.386, 5.542], [4.66, 1.943, 6.516], [0.157, 7.94, 5.295], [6.974, 6.236, 6.014], [4.539, 2.217, 12.164], [3.001, 2.009, 9.882], [8.462, 2.786, 11.335], [1.915, 0.639, 7.752], [9.534, 1.0, 5.96], [1.792, 3.168, 7.881], [2.84, 7.321, 5.377], [8.152, 7.243, 8.575], [7.395, 0.229, 8.179], [2.162, 9.77, 5.491], [4.149, 7.168, 7.678], [7.429, 4.682, 5.695], [3.195, 5.057, 6.462], [1.643, 8.293, 5.874], [5.36, 6.647, 12.899], [4.932, 6.927, 10.253], [9.048, 9.944, 5.693], [7.467, 2.858, 7.609], [9.856, 6.58, 11.751], [5.357, 4.5, 11.367], [7.757, 9.082, 11.118], [4.41, 3.12, 7.606], [1.981, 0.748, 6.107], [5.653, 3.292, 12.512], [0.582, 1.276, 9.872], [5.633, 8.949, 8.715], [4.092, 9.748, 13.043], [7.337, 3.072, 6.001], [9.196, 7.953, 7.547], [1.437, 8.235, 7.471], [0.246, 9.596, 13.586], [7.205, 8.243, 15.08], [6.733, 0.538, 16.8], [2.396, 0.598, 22.277], [0.644, 6.997, 22.702], [6.359, 0.047, 14.182], [2.4, 9.845, 20.693], [4.432, 8.259, 15.08], [5.897, 9.852, 20.69], [9.395, 0.599, 22.275], [5.897, 7.325, 20.89], [9.277, 10.006, 18.581], [5.896, 0.602, 22.274], [5.868, 8.602, 17.336], [9.403, 6.497, 17.215], [5.896, 2.075, 20.884], [7.902, 2.193, 17.495], [7.647, 8.439, 21.173], [7.647, 4.557, 22.647], [5.896, 5.852, 22.278], [0.648, 3.184, 21.175], [4.148, 4.556, 22.65], [8.305, 5.987, 13.937], [5.826, 8.681, 13.506], [9.244, 5.024, 18.564], [2.074, 6.762, 16.927], [2.335, 3.762, 17.026], [9.488, 0.058, 14.116], [8.066, 1.966, 15.161], [0.646, 4.554, 22.647], [9.397, 7.32, 20.881], [2.891, 9.241, 16.798], [7.65, 6.999, 22.7], [7.724, 8.665, 19.002], [7.647, 3.189, 21.173], [2.396, 7.318, 20.887], [7.36, 5.985, 18.651], [4.145, 8.437, 21.177], [7.536, 7.383, 17.146], [7.647, 9.807, 22.648], [0.645, 9.804, 22.644], [1.947, 1.292, 17.797], [2.396, 2.068, 20.886], [5.953, 6.084, 16.488], [4.315, 0.665, 18.56], [4.144, 6.997, 22.705], [5.782, 4.664, 18.384], [9.398, 2.071, 20.886], [3.966, 5.779, 18.227], [7.582, 3.514, 19.034], [4.147, 7.567, 17.049], [4.146, 3.188, 21.175], [3.381, 10.035, 14.901], [4.021, 8.582, 19.023], [2.525, 10.026, 18.586], [2.396, 5.848, 22.279], [5.896, 4.603, 20.692], [4.146, 1.748, 22.701], [4.148, 9.806, 22.65], [3.725, 2.277, 17.427], [7.645, 1.749, 22.699], [9.394, 9.848, 20.69], [5.913, 3.118, 16.979], [6.018, 10.112, 18.619], [9.397, 4.597, 20.689], [0.646, 1.746, 22.705], [9.453, 3.559, 17.286], [7.882, 10.129, 15.403], [0.639, 9.016, 18.776], [9.396, 5.85, 22.273], [4.077, 1.309, 15.627], [0.647, 8.434, 21.172], [2.399, 4.596, 20.694], [1.459, 9.802, 14.589], [0.578, 2.443, 16.814], [5.93, 1.979, 15.113], [10.184, 8.075, 13.806], [0.761, 5.151, 18.83], [6.461, 5.598, 14.507], [4.318, 3.336, 19.05], [0.362, 7.772, 17.008], [9.552, 1.943, 14.154], [9.601, 1.007, 17.327], [9.039, 8.976, 16.798], [4.665, 2.745, 10.102], [5.809, 3.765, 14.032], [7.966, 8.191, 12.496], [4.783, 0.378, 11.582], [7.676, 0.802, 19.048], [2.233, 5.284, 17.905], [6.276, 9.552, 11.551]]}, "structure_after_r2SCAN": {"cell_angstrom": [10.5, 10.5, 28.0], "elements": "O O O O Si O O Si O Si O Si O O O O O Si Si O O Si Si Si O Si O O O Si O O O Si Si O O O Si O Si O O Si O Si O O Si O O O O O Si O O O O O O Si O Si Si O O O Si O O Si O O Hf O O O O O Hf O Hf Hf O O O Hf Hf O Hf Hf O O Hf Hf O O O O O O O O O Hf O O Hf Hf O O O O O O O Hf O O O Hf Hf Hf O Hf Hf O O O Hf O O O Hf O O O Hf O Hf O Hf O O Mg Mg O O Mg O Mg Ge O O Mg O O Mg O Ge O", "tags": "111010101100111010101010011111110101000001110000000000011001110011110001112212122212112122222111111122121221212212112121112111222212211221112122111111111111111111", "positions_angstrom": [[3.144, 5.747, 11.605], [7.763, 8.145, 9.816], [9.705, 2.272, 12.286], [5.884, 2.443, 5.567], [0.138, 10.463, 10.594], [0.564, 1.267, 5.482], [7.139, 2.63, 12.026], [8.22, 1.629, 8.367], [9.123, 6.071, 9.225], [4.765, 6.081, 11.567], [4.979, 0.571, 7.332], [3.121, 4.092, 7.749], [9.028, 10.227, 10.874], [0.54, 9.203, 9.681], [0.822, 2.564, 14.702], [8.508, 2.124, 5.327], [0.848, 10.172, 12.042], [9.2, 8.319, 5.944], [1.711, 8.362, 9.032], [8.0, 7.351, 5.338], [5.529, 1.021, 9.793], [5.835, 0.018, 8.585], [9.182, 7.165, 13.058], [1.862, 1.843, 8.844], [3.276, 1.653, 5.698], [4.478, 7.952, 9.036], [8.482, 2.132, 9.857], [3.257, 4.79, 9.224], [0.776, 4.756, 10.465], [2.204, 5.509, 10.289], [8.752, 4.404, 11.109], [1.709, 6.874, 9.63], [7.012, 6.582, 7.615], [9.798, 5.495, 10.58], [3.934, 6.487, 6.236], [3.206, 8.89, 9.422], [9.583, 1.3, 7.564], [5.411, 6.386, 5.542], [4.66, 1.943, 6.516], [0.157, 7.94, 5.295], [6.974, 6.236, 6.014], [4.638, 2.364, 12.069], [3.027, 1.985, 9.858], [8.551, 2.833, 11.301], [1.915, 0.639, 7.752], [9.534, 1.0, 5.96], [1.792, 3.168, 7.881], [2.84, 7.321, 5.377], [8.152, 7.243, 8.575], [7.395, 0.229, 8.179], [2.162, 9.77, 5.491], [4.149, 7.168, 7.678], [7.429, 4.682, 5.695], [3.195, 5.057, 6.462], [1.643, 8.293, 5.874], [5.452, 6.768, 12.867], [4.959, 6.986, 10.232], [9.048, 9.944, 5.693], [7.467, 2.858, 7.609], [9.945, 6.629, 11.722], [5.51, 4.623, 11.315], [7.851, 9.134, 11.069], [4.41, 3.12, 7.606], [1.981, 0.748, 6.107], [5.773, 3.407, 12.441], [0.587, 1.319, 9.842], [5.659, 8.951, 8.687], [4.253, 9.871, 12.978], [7.337, 3.072, 6.001], [9.196, 7.953, 7.547], [1.437, 8.235, 7.471], [0.451, 9.663, 13.52], [7.473, 8.452, 14.962], [7.048, 0.824, 16.64], [2.79, 0.924, 22.109], [1.037, 7.322, 22.533], [6.58, 0.224, 14.029], [2.793, 10.17, 20.525], [4.699, 8.504, 15.03], [6.29, 10.178, 20.521], [9.789, 0.925, 22.107], [6.29, 7.651, 20.722], [9.648, 10.31, 18.413], [6.29, 0.928, 22.105], [6.24, 8.863, 17.199], [9.829, 6.857, 17.134], [6.29, 2.401, 20.715], [8.276, 2.477, 17.32], [8.041, 8.764, 21.005], [8.04, 4.882, 22.478], [6.29, 6.177, 22.11], [1.041, 3.51, 21.007], [4.541, 4.881, 22.482], [8.459, 6.094, 13.959], [6.019, 8.809, 13.446], [9.621, 5.298, 18.374], [2.418, 7.022, 16.824], [2.744, 4.055, 16.781], [9.765, 0.213, 14.021], [8.386, 2.162, 15.006], [1.04, 4.88, 22.478], [9.79, 7.646, 20.712], [3.166, 9.484, 16.709], [8.043, 7.324, 22.532], [8.099, 8.963, 18.848], [8.041, 3.514, 21.004], [2.79, 7.643, 20.719], [7.742, 6.263, 18.475], [4.539, 8.762, 21.009], [7.905, 7.651, 16.994], [8.04, 10.132, 22.48], [1.038, 10.13, 22.476], [2.307, 1.619, 17.666], [2.79, 2.393, 20.717], [6.251, 6.324, 16.402], [4.686, 0.958, 18.384], [4.538, 7.323, 22.537], [6.157, 4.941, 18.21], [9.791, 2.396, 20.717], [4.312, 6.05, 18.129], [7.976, 3.808, 18.855], [4.484, 7.842, 16.994], [4.539, 3.514, 21.007], [3.592, 10.237, 14.811], [4.404, 8.904, 18.878], [2.887, 10.371, 18.45], [2.79, 6.174, 22.11], [6.289, 4.929, 20.523], [4.539, 2.073, 22.533], [4.541, 10.131, 22.482], [4.096, 2.565, 17.255], [8.039, 2.075, 22.53], [9.788, 10.174, 20.522], [6.272, 3.391, 16.804], [6.385, 10.394, 18.453], [9.791, 4.923, 20.521], [1.04, 2.071, 22.536], [9.764, 3.898, 17.012], [8.112, 10.344, 15.236], [1.009, 9.335, 18.621], [9.79, 6.176, 22.104], [4.359, 1.504, 15.487], [1.041, 8.759, 21.004], [2.792, 4.922, 20.526], [1.672, 9.789, 14.533], [0.941, 2.767, 16.628], [6.227, 2.144, 14.995], [10.308, 8.18, 13.725], [1.141, 5.235, 18.658], [6.606, 5.696, 14.467], [4.69, 3.624, 18.877], [0.773, 8.137, 16.803], [9.872, 2.091, 14.018], [10.016, 1.354, 17.233], [9.342, 9.308, 16.629], [4.658, 2.811, 10.039], [5.934, 3.902, 13.953], [8.057, 8.237, 12.438], [4.938, 0.508, 11.575], [8.038, 1.093, 18.866], [2.607, 5.526, 17.747], [6.387, 9.643, 11.481]]}, "run_times": ["melt and quench of 2 cells with the learned potential PET-MAD, 64 runs (162 atoms): 1,965 to 5,062 s each on 4 vCPUs (AMD EPYC, Intel Xeon).", "r²SCAN relaxation, 128 runs (162 atoms): 95 to 1,274 s each on 16 vCPUs (AMD EPYC, Intel Xeon).", "HSE06 single point, 3 runs (162 atoms): 422 to 584 s each on 16 vCPUs (AMD EPYC)."]}